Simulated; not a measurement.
{"formula": "C4H4N4O2Zn", "space_group": "P2_1/c", "property": "surface energy and band edges", "of": {"face": "(0 1 0)", "termination": "N, with N at 0.10 Å, half a plane of N2H2 at 1.17 Å, C at 1.35 Å, H at 1.73 Å, CN at 1.97 Å and C at 2.51 Å beneath it as cut"}, "method": {"name": "r²SCAN+rVV10 on a slab", "program": "dft"}, "notes": ["The cut isn't flat, but goes round some atoms.", "The cut breaks 3.5 Zn–N (1.99 Å) bonds per nm², for the two new faces together.", "The slab is bare and stoichiometric. A learned potential (PET-OMat) chose its cut and starting positions, from which r²SCAN+rVV10 relaxed it.", "The remaining notes are on the crystal's structure and ground state.", "The gap in r²SCAN+rVV10 is typically 20 to 30% too narrow, by our tests."], "caution": "Some of these results are doubtful; see the notes after them.", "values": {"surface_energy_J_per_m2": null, "ionisation_energy_eV": null, "electron_affinity_eV": null}, "structure": {"cell": {"a": 6.6, "b": 10.367, "c": 8.742, "beta": 100.56}, "sites": [["Zn", "4e", 0.2321, 0.2462, 0.2786], ["C", "4e", 0.0238, 0.5153, 0.7754], ["C", "4e", 0.1745, 0.5742, 0.9024], ["C", "4e", 0.3583, 0.6276, 0.8385], ["C", "4e", 0.4756, 0.1804, 0.5371], ["O", "4e", 0.3114, 0.2259, 0.5716], ["O", "4e", 0.4945, 0.1747, 0.3959], ["N", "4e", 0.0287, 0.1048, 0.2223], ["N", "4e", 0.132, 0.0779, 0.812], ["N", "4e", 0.1283, 0.6145, 0.4015], ["N", "4e", 0.224, 0.506, 0.4217], ["H", "4e", 0.1022, 0.6527, 0.956], ["H", "4e", 0.2252, 0.5027, 0.9926], ["H", "4e", 0.3103, 0.7039, 0.7534], ["H", "4e", 0.428, 0.5527, 0.7762]], "relaxed_in": "r²SCAN+rVV10", "starting_structure": "a measured one from the Crystallography Open Database", "slab": {"atoms": 120, "thickness_A": 20.7, "surface_cell": {"a": 6.6, "b": 8.74, "gamma": 100.6}}}, "ground_state": {"method": "r²SCAN+rVV10", "program": "dft", "energy_above_hull_meV_per_atom": 202, "magnetic_order": "none"}, "notes_on_the_results": {"notes": ["More than 3.5 Å below the face, neighbouring atoms move 0.6 Å against each other as the slab relaxes, so it may no longer be a piece of this crystal. So its figures are unreliable, and none is given as a value.", "The remaining notes are on the crystal's structure and ground state.", "Its volume ends 5% smaller than in the measured structure from which it began."], "on_the_method": {"known_error": "None applies, since it gives no value."}}, "run_times": {"this_property": ["The learned potential PET-OMat, first guess at the structure, which DFT may not use (60 atoms): 26 s on 4 vCPUs (AMD EPYC).", "The learned potential PET-OMat, screening and relaxations of candidate slabs, 5 runs: from 10 s (at most 128 atoms) to 21 min (at most 200 atoms, 7 faces) on 16 vCPUs (AMD EPYC), summing to 50 min.", "r²SCAN+rVV10 relaxation in a fixed cell, 5 runs (cell with vacuum): from 83 s (180 atoms, 4 k-points, 9 steps) to 2.6 min (300 atoms, 4 k-points, 8 steps) on 16 vCPUs (AMD EPYC), summing to 10 min.", "r²SCAN+rVV10 single point, 10 runs: from 12 s (60 atoms, 28 k-points) to 2.1 min (300 atoms, 6 k-points, cell with vacuum) on 16 vCPUs (AMD EPYC), summing to 7.4 min.", "r²SCAN+rVV10 single point with band energies, 4 runs: from 8 s (60 atoms, 12 k-points, bands at 1 k-point) to 4.8 min (300 atoms, 6 k-points, bands at 14 k-points, cell with vacuum) on 16 vCPUs (AMD EPYC), summing to 9.7 min.", "HSE06 single point with band energies (60 atoms, 12 k-points, bands at 2 k-points): 28 s on 16 vCPUs (AMD EPYC).", "HSE06 single point, 2 runs (180 atoms, 2 k-points, cell with vacuum): 2.7 to 2.9 min each on 16 vCPUs (AMD EPYC).", "Together these used 22 vCPU-hours.", "These runs were for 3 cuts of its faces together."]}}